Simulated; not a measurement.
{"formula": "TiBe12", "space_group": "I4/mmm", "property": "the elastic constants, and the bulk, shear and Young's moduli", "method": {"name": "small strains, starting from the crystal as relaxed in AM05", "program": "VASP 6.6.1", "run_in": "AM05", "as_run": ["VASP strained the relaxed crystal, in AM05."], "in_general": "The cell is strained slightly along each independent direction, its atoms are relaxed, and the elastic constants are read from the stresses, in the ground state's own method and magnetic order. The moduli are Hill's means for a dense polycrystal at 0 K. They say how a perfect crystal gives at first, and nothing of when it yields or breaks. Our DFT code, VASP or ABINIT gives the forces and stresses, and our own scripts fit the constants to them. Outside our DFT code they also relax the atoms, and they correct VASP's stress for its cutoff."}, "notes": ["VASP strained the relaxed crystal, in AM05."], "structure": {"cell": {"a": 7.315, "c": 4.129}, "sites": [["Ti", "2a", 0, 0, 0], ["Be", "8f", 0.25, 0.25, 0.25], ["Be", "8i", 0.3513, 0, 0], ["Be", "8j", 0.2829, 0.5, 0]], "relaxed_in": "AM05", "starting_structure": "a calculated one from the Materials Project"}, "values": {"bulk_modulus_in_GPa": 128, "shear_modulus_in_GPa": 140, "Young's_modulus_in_GPa": 307}, "notes_on_the_results": {"notes": ["Elastic constants in GPa (atoms relaxed under strains of about 2%, x along a and y in the plane of a and b): C₁₁ = 361, C₁₂ = −2.8, C₁₃ = 30.6, C₃₃ = 312, C₄₄ = 132, C₆₆ = 118.", "A polycrystal, by Hill's mean: bulk modulus 128 GPa, shear modulus 140 GPa, Young's modulus 307 GPa, Poisson's ratio 0.10."]}, "run_times": {"this_calculation": ["The learned potential PET-OMat, finite-difference Hessian to precondition DFT's relaxation, 4 runs (13 atoms): 9 to 10 s each on 4 vCPUs (AMD EPYC), summing to 39 s.", "VASP, AM05 relaxation in a fixed cell for the elastic constants, 4 runs (13 atoms, 14×14×14 k-mesh): from 7.7 min to 18 min (both of those: 3 steps) on 16 vCPUs (AMD EPYC), summing to 47 min.", "Together these used 13 vCPU-hours."]}}